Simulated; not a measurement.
{"formula": "TaAl2", "space_group": "Cmcm", "property": "Bader charges", "method": {"name": "r²SCAN, with Bader's analysis of the density", "program": "our DFT code", "known_error": "In our tests on over 100 crystals, our DFT code's and VASP's mean charges of an element differed by 0.01 e in the median, and by about 0.3 e at most, in perchlorates, where our DFT code's match a calculation with all the electrons."}, "notes": ["Sites are numbered by element in the order of the structure's list, and are given only where an element's atoms differ by 0.05 e or more.", "A Bader charge is not an oxidation state: in a salt it's usually smaller, and in an alloy it also counts how the atoms share the space.", "Our own script averages the atoms' charges, and gives any maximum of the density on a bond between two like atoms of a non-metal or metalloid to those atoms.", "Electrons between the atoms, as in an electride, count as an atom's unless the density has a maximum there.", "The values leave out spin–orbit coupling."], "values": {"mean_charges_e": {"Ta": -0.68, "Al": 0.34}, "charges_of_unlike_sites_e": {"Al1": 0.44, "Al2": 0.24}, "mean_basin_volumes_Å3": {"Ta": 21.8, "Al": 13.3}}, "structure": {"cell": {"a": 3.904, "b": 13.186, "c": 3.768}, "sites": [["Ta", "4c", 0, 0.0863, 0.25], ["Al", "4c", 0, 0.4241, 0.25], ["Al", "4c", 0, 0.7499, 0.25]], "relaxed_in": "r²SCAN", "starting_structure": "a calculated one from the Alexandria database"}, "ground_state": {"method": "r²SCAN", "program": "our DFT code", "energy_above_hull_meV_per_atom": 63, "magnetic_order": "none"}, "notes_on_the_results": {"notes": ["The remaining notes are on the crystal's structure and ground state.", "Another structure of this formula, one from Alexandria in space group Pnma, lies 22 meV per atom below the crystal."]}, "run_times": {"this_property": ["Our DFT code, r²SCAN single point with Bader charges (6 atoms, 972 k-points): 69 s on 4 vCPUs (AMD EPYC)."]}}